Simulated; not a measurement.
{"guest": "O", "face": "RuAl(110)", "about": "O on the face and between the atoms under it. That bears on whether it gathers at the face of a growing film of RuAl, or is buried in it. The face was cut from the crystal with a = 2.99 Å, with Al and Ru outermost. In r²SCAN+rVV10 a thinner clean slab has a lower magnetic state, which isn't used.", "coverage": "8 O atoms in the cell, or 10.5 on each nm². One goes under the face while the others stay on their sites.", "method": "Plane-wave PAW DFT in VASP 6.6.1, with its usual datasets at 450 eV. rev-vdW-DF2 made the structures, from the proposals of the learned potential PET-MAD. RPBE, BEEF-vdW and r²SCAN+rVV10 are single points on those, with all lengths scaled to each one's own lattice. The face is an ideal one, in a small cell with no other defect, and energies are electronic unless they say otherwise. The slab is Al36Ru36, 10.6 Å thick with its lowest 24 atoms held, in a cell of 0.76 nm² by 24.1 Å. Its k-mesh is 3×3 for structures and 4×4 shifted for energies, which are extrapolated from a Gaussian smearing of 0.2 eV, and have a dipole correction. The slab's runs have no spin, and each state was tested for a magnet from one start in rev-vdW-DF2. Against rev-vdW-DF2's, lengths are +1.0% in RPBE, +0.6% in BEEF-vdW, -0.4% in r²SCAN+rVV10. A depth is measured from the surface that a ball of radius 4 Å traces as it rolls over the film's nuclei. An atom is on the face where that is negative, shallow down to 2.15 Å, and deep from there to 4.3 Å.", "search": "PET-MAD relaxed 64 layers on the lone atom's sites, and DFT 3 of them. The layer is the lowest whose atoms all stay apart and on the face. The atom that goes under is PET-MAD's most weakly bound, among those whose removal moves no other by over 0.9 Å, if there are any. PET-MAD relaxed 357 starts of that atom, on the face and under it, and found 42 minima that leave the other atoms on their sites. DFT relaxed the lowest few of each zone, and also started in up to three shallow holes where PET-MAD has no minimum. A zone's state is the lowest that ended there. Any structure in which whole planes of the film had slid was set aside, even if lower, since these values are for the unfaulted film. PET-MAD then tried 96 bands between near minima, and 48 pushes of the atom. A top is the highest saddle that DFT converged on the lowest route that was found between two states, and was followed down on both sides. A route may begin at any site on the face whose depth is less than −0.8 Å, since moves along the face are taken to be easier. A lower state or route may exist, and a hop this near the face needn't have the bulk's barrier. Last, as a test, each buried state with a film atom over 0.6 Å off its clean site was shaken at random, by about 0.08 Å an atom, and relaxed again. One such shake can miss an unstable state.", "known_errors": ["Our check against measurements, mostly quoted ones, had only lone atoms in pure metals, with no halogen and only two on a lattice site. It added the interstitials' zero-point energies. For the deepest H's energy against the enthalpy of solution in the bulk, in 14 cases (H), rev-vdW-DF2 was off by a mean 0.11 eV (24% of their mean size), and by 21% in the changes between them, which met our mark. The first figure is 42% in RPBE, 52% in BEEF-vdW and 23% in r²SCAN+rVV10. For the face's state against the deepest, beside the enthalpy of segregation, in 15 cases (C, S, Si and H), rev-vdW-DF2 was off by a mean 0.29 eV (23% of their mean size), and by 56% in the changes between them, which missed our mark. The first figure is 25% in RPBE, 25% in BEEF-vdW and 30% in r²SCAN+rVV10. Those on a lattice site were off by 0.70 eV (50%) and 0.75 eV (79%), against measurements that we had marked beforehand as weak.", "For the barriers against measured ones, most of which are of diffusion in the bulk and were set beside the inner hop's, in 15 cases (C, H, N and O), rev-vdW-DF2 was off by a mean 0.24 eV (18% of their mean size), and by 34% in the changes between them, which missed our mark. The first figure is 17% in RPBE, 19% in BEEF-vdW and 19% in r²SCAN+rVV10.", "In random samples, the differences between a case's states and tops moved by a mean 0.01 eV (1% of their mean size) and at most 0.10 eV, in 174 cases, with two more k-points each way in rev-vdW-DF2. Lone atoms' formation energies then moved by a mean 0.01 eV (1% of their mean size) and at most 0.14 eV, in 171 cases. The Bader charges' grid wasn't tested.", "Our DFT code, a second code with its own datasets, differed on the energies between states and tops by a mean 0.02 eV (1% of their mean size) and at most 0.14 eV, in 122 cases, and in r²SCAN+rVV10 by a mean 0.02 eV (1% of their mean size) and at most 0.15 eV, in 122 cases. It didn't repeat the formation energies.", "On lattice sites, a larger slab moved those differences in rev-vdW-DF2 by a mean 0.11 eV (13% of their mean size) and at most 0.53 eV, in 18 cases, and the formation energies by a mean 0.09 eV (5% of their mean size) and at most 0.59 eV, in 20 cases.", "Between the atoms, a larger slab moved those differences in rev-vdW-DF2 by a mean 0.08 eV (4% of their mean size) and at most 0.37 eV, in 9 cases, and the formation energies by a mean 0.05 eV (4% of their mean size) and at most 0.20 eV, in 9 cases.", "With three times the starts, on the same potential, 1 of 119 states and 1 of 15 tops were new or over 0.05 eV lower."], "states": {"on the face": {"mean_formation_energy_eV": {"from": "H2O less H2, in the gas", "rev-vdW-DF2": -0.72, "RPBE": -0.29, "BEEF-vdW": -0.57, "r²SCAN+rVV10": -0.79, "range": "0.50 eV, 84% of their mean size", "signs": "agree"}, "in_rev-vdW-DF2": {"depth_Å": -1.42, "height_over_the_clean_face's_outermost_atoms_Å": 1.05, "nearest_neighbours_Å": {"Al": [1.79], "Ru": [2.05, 2.06]}, "nearest_other_guest_Å": 2.89, "bader_charge_e": -1.1, "largest_move_of_a_film_atom_Å": 0.38, "strain_energy_of_the_film_without_its_guests_on_the_structures_mesh_eV": 0.94, "wavenumbers_cm-1": "397 468 537", "it_and_its_neighbours_Å": "O 0.00 0.00 1.05; Al -1.37 -0.51 0.02; Ru 0.26 1.69 -0.09; Ru 1.25 -1.16 -0.10; O -3.75 1.88 1.10; O 2.31 2.41 1.29; O -2.72 -0.98 1.09; O -1.01 2.82 1.05; O 0.86 -2.87 1.01; O 3.18 -0.47 1.32; O 1.37 5.24 1.31"}}, "shallow": {"energy_over_that_on_the_face_eV": {"rev-vdW-DF2": 0.74, "RPBE": 1.03, "BEEF-vdW": 0.84, "r²SCAN+rVV10": 0.78, "range": "0.29 eV, 34% of their mean size", "signs": "agree"}, "in_rev-vdW-DF2": {"depth_Å": 0.59, "height_over_the_clean_face's_outermost_atoms_Å": -0.58, "nearest_neighbours_Å": {"Al": [1.95, 2.06], "Ru": [2.07, 2.08, 2.3, 2.33]}, "nearest_other_guest_Å": 2.64, "bader_charge_e": -1.28, "largest_move_of_a_film_atom_Å": 0.99, "strain_energy_of_the_film_without_its_guests_on_the_structures_mesh_eV": 2.13, "wavenumbers_cm-1": "359 429 468", "it_and_its_neighbours_Å": "O 0.00 0.00 -0.58; Al -1.22 -0.33 0.90; Al 1.20 0.43 -2.20; Ru 1.65 -1.12 -0.03; Ru 0.56 1.92 -0.03; Ru -0.35 -1.73 -2.05; Ru -1.44 1.17 -2.00; O 3.04 -2.09 1.09; O -0.41 -1.84 1.26; O 1.03 3.57 1.09; O -3.09 -1.07 1.13; O 4.33 1.56 1.08; O -2.74 3.79 1.39; O -1.09 1.34 1.43"}}, "deep": {"energy_over_that_on_the_face_eV": {"rev-vdW-DF2": 1.68, "RPBE": 1.86, "BEEF-vdW": 1.76, "r²SCAN+rVV10": 1.76, "range": "0.18 eV, 10% of their mean size", "signs": "agree"}, "in_rev-vdW-DF2": {"depth_Å": 4.12, "height_over_the_clean_face's_outermost_atoms_Å": -4.09, "nearest_neighbours_Å": {"Al": [1.81, 1.81], "Ru": [2.17, 2.17, 2.22]}, "nearest_other_guest_Å": 5.53, "bader_charge_e": -1.4, "largest_move_of_a_film_atom_Å": 0.51, "strain_energy_of_the_film_without_its_guests_on_the_structures_mesh_eV": 2.05, "wavenumbers_cm-1": "241 384 641", "it_and_its_neighbours_Å": "O 0.00 0.00 -4.09; Al -0.60 1.71 -4.15; Al 0.61 -1.71 -4.15; Ru -2.04 -0.72 -4.24; Ru 2.04 0.72 -4.22; Ru 0.04 0.01 -1.86; O 2.12 2.31 1.10; O -1.01 2.84 1.30; O 3.28 -0.37 1.05; O -4.13 3.30 1.13; O -2.29 -2.36 1.06; O -0.25 -0.11 1.44; O 1.35 -2.68 1.44"}}}, "barriers": {"rates": "By transition-state theory for one atom, at kT/h over the highest in free energy of the top and the two states, with no tunnelling or count of equivalent paths. Only that atom vibrates, harmonically and as in rev-vdW-DF2, with modes under 50 cm⁻¹ raised to that. At a top it has the two modes across its own motion.", "°C": [200, 300, 400], "from the face to the shallow state": {"route": "PET-MAD's route has 2 saddles, of which DFT tried the highest 2.", "inward": {"barrier_eV": {"rev-vdW-DF2": 1.18, "RPBE": 1.37, "BEEF-vdW": 1.23, "r²SCAN+rVV10": 1.36, "range": "0.19 eV, 15% of their mean size"}, "rev-vdW-DF2_zero_point_change_to_the_top_eV": -0.02, "rev-vdW-DF2_prefactor_at_300_°C_per_s": "6.7e+12", "log10_rate_constant_per_s": {"rev-vdW-DF2": [0.4, 2.6, 4.1], "RPBE": [-1.6, 0.9, 2.7], "BEEF-vdW": [-0.1, 2.2, 3.8], "r²SCAN+rVV10": [-1.5, 1.0, 2.8], "range": [2.0, 1.7, 1.4]}}, "outward": {"barrier_eV": {"rev-vdW-DF2": 0.45, "RPBE": 0.34, "BEEF-vdW": 0.39, "r²SCAN+rVV10": 0.58, "range": "0.24 eV, 55% of their mean size"}, "rev-vdW-DF2_zero_point_change_to_the_top_eV": -0.01, "rev-vdW-DF2_prefactor_at_300_°C_per_s": "5.6e+12", "log10_rate_constant_per_s": {"rev-vdW-DF2": [8.1, 8.9, 9.5], "RPBE": [9.2, 9.8, 10.3], "BEEF-vdW": [8.7, 9.4, 9.9], "r²SCAN+rVV10": [6.7, 7.7, 8.5], "range": [2.5, 2.1, 1.8]}}, "top_in_rev-vdW-DF2": {"depth_Å": -0.07, "height_over_the_clean_face's_outermost_atoms_Å": 0.18, "nearest_neighbours_Å": {"Al": [1.84], "Ru": [1.97, 1.97]}, "nearest_other_guest_Å": 2.62, "bader_charge_e": -1.15, "largest_move_of_a_film_atom_Å": 1.4, "strain_energy_of_the_film_without_its_guests_on_the_structures_mesh_eV": 2.87, "wavenumbers_cm-1": "550 593", "it_and_its_neighbours_Å": "O 0.00 0.00 0.18; Al -1.40 -0.47 1.28; Ru 1.64 -1.06 -0.01; Ru 0.59 1.87 -0.01; O 3.04 -2.09 1.00; O -0.80 -2.10 1.53; O 1.07 3.55 1.00; O -3.22 -1.15 1.12; O 4.31 1.65 1.07; O 0.30 -4.63 1.39; O -1.90 1.16 1.59"}, "minima_on_its_two_sides_in_rev-vdW-DF2": {"outer": {"is": "with a further guest on another site", "depth_Å": -0.84, "eV_against_the_top_on_the_structures_mesh": -0.35}, "inner": {"is": "shallow", "depth_Å": 0.58, "eV_against_the_top_on_the_structures_mesh": -0.44}}}, "from the shallow state to the deep state": {"route": "PET-MAD's route has 5 saddles, of which DFT tried the highest 3. DFT tried the tops of 3 routes.", "inward": {"barrier_eV": {"rev-vdW-DF2": 1.8, "RPBE": 1.7, "BEEF-vdW": 1.83, "r²SCAN+rVV10": 2.13, "range": "0.43 eV, 23% of their mean size"}, "rev-vdW-DF2_zero_point_change_to_the_top_eV": -0.02, "rev-vdW-DF2_prefactor_at_300_°C_per_s": "6.9e+12", "log10_rate_constant_per_s": {"rev-vdW-DF2": [-6.2, -2.8, -0.5], "RPBE": [-5.1, -1.9, 0.3], "BEEF-vdW": [-6.5, -3.1, -0.7], "r²SCAN+rVV10": [-9.7, -5.7, -3.0], "range": [4.6, 3.8, 3.3]}}, "outward": {"barrier_eV": {"rev-vdW-DF2": 0.86, "RPBE": 0.87, "BEEF-vdW": 0.91, "r²SCAN+rVV10": 1.16, "range": "0.30 eV, 32% of their mean size"}, "rev-vdW-DF2_zero_point_change_to_the_top_eV": -0.02, "rev-vdW-DF2_prefactor_at_300_°C_per_s": "5.8e+12", "log10_rate_constant_per_s": {"rev-vdW-DF2": [3.7, 5.3, 6.5], "RPBE": [3.7, 5.3, 6.4], "BEEF-vdW": [3.2, 4.9, 6.1], "r²SCAN+rVV10": [0.6, 2.8, 4.3], "range": [3.1, 2.5, 2.2]}}, "top_in_rev-vdW-DF2": {"depth_Å": 2.02, "height_over_the_clean_face's_outermost_atoms_Å": -1.9, "nearest_neighbours_Å": {"Al": [1.8], "Ru": [2.02, 2.16]}, "nearest_other_guest_Å": 3.75, "bader_charge_e": -1.32, "largest_move_of_a_film_atom_Å": 0.94, "strain_energy_of_the_film_without_its_guests_on_the_structures_mesh_eV": 3.57, "wavenumbers_cm-1": "377 572", "it_and_its_neighbours_Å": "O 0.00 0.00 -1.90; Al 1.75 0.21 -2.25; Ru -1.32 1.50 -1.63; Ru 0.14 -2.16 -1.91; O 1.13 3.18 1.05; O -1.91 3.81 1.35; O 2.29 0.59 1.01; O -2.08 -4.28 1.06; O -3.25 -1.56 1.08; O -1.48 0.70 1.81; O 0.57 -1.69 1.60"}, "minima_on_its_two_sides_in_rev-vdW-DF2": {"outer": {"is": "shallow", "depth_Å": 0.75, "eV_against_the_top_on_the_structures_mesh": -1.46}, "inner": {"is": "deep", "depth_Å": 2.94, "eV_against_the_top_on_the_structures_mesh": -0.76}}}}, "run_times": ["rev-vdW-DF2 single points on a crystal at several volumes in VASP (2 atoms): 379 s on 16 vCPUs (AMD EPYC).", "RPBE single points on a crystal at several volumes in VASP (2 atoms): 29 s on 16 vCPUs (AMD EPYC).", "BEEF-vdW single points on a crystal at several volumes in VASP (2 atoms): 378 s on 16 vCPUs (AMD EPYC).", "r²SCAN+rVV10 single points on a crystal at several volumes in VASP (2 atoms): 96 s on 16 vCPUs (AMD EPYC).", "a search with the learned potential PET-MAD, 9 runs (72 to 80 atoms): 21 to 4,348 s each on 16 vCPUs (AMD EPYC, Intel Xeon).", "rev-vdW-DF2 relaxation of a slab in VASP, with the learned potential PET-MAD choosing the steps, 21 runs (72 to 80 atoms): 670 to 3,991 s each on 16 vCPUs (AMD EPYC, Intel Xeon).", "rev-vdW-DF2 single point on a slab in VASP, with Bader's charges by critic2, 8 runs (72 to 80 atoms): 583 to 1,099 s each on 16 vCPUs (AMD EPYC, Intel Xeon).", "RPBE, BEEF-vdW and r²SCAN+rVV10 single points on a slab in VASP, 6 runs (72 to 80 atoms): 2,503 to 4,652 s each on 16 vCPUs (AMD EPYC, Intel Xeon).", "rev-vdW-DF2 test for spin in VASP (72 atoms): 2,730 s on 16 vCPUs (Intel Xeon).", "rev-vdW-DF2 test for spin, force constants of a guest, and single point without it in VASP, 6 runs (80 atoms): 2,319 to 4,160 s each on 16 vCPUs (AMD EPYC, Intel Xeon).", "rev-vdW-DF2 search for a saddle in VASP, with the learned potential PET-MAD choosing the steps, 7 runs (80 atoms): 2,299 to 5,168 s each on 16 vCPUs (AMD EPYC, Intel Xeon).", "rev-vdW-DF2 band between two minima in VASP, with the learned potential PET-MAD choosing the steps, 2 runs (80 atoms): 2,130 to 15,424 s each on 32 vCPUs (AMD EPYC).", "rev-vdW-DF2 relaxations from a saddle's two sides in VASP, with the learned potential PET-MAD choosing the steps, 2 runs (80 atoms): 5,297 to 6,057 s each on 16 vCPUs (AMD EPYC).", "rev-vdW-DF2 relaxation of a molecule, and its single points in four functionals, in VASP, 2 runs (2 to 3 atoms): 132 to 209 s each on 16 vCPUs (AMD EPYC)."]}